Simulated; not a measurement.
{"material": "amorphous SiO₂/largely crystalline HfO₂ with an oxide layer of 75% Sn and 25% Ga", "family": "dipole layers between amorphous silica and largely crystalline hafnia", "design": {"dopant": "Sn", "codopant": "Ga", "share": 25}, "added_cations_1e14_per_cm2": {"Ga": 1.81, "Sn": 5.44}, "method": "Learned potentials made this structure. NEP89 quenched the two films, and PET-MAD relaxed them, and then, with every mass set to 25 u, melted the middle of the stack at 5000 K, held it at 3200 K for 4.5 ps, cooled it to 1400 K in 9 ps and then to 100 K, and relaxed it. r²SCAN at 500 eV (PAW, Γ point, dipole correction) then relaxed it for up to 12 steps, towards 0.12 eV/Å. Atoms tagged 0 stayed where the potentials put them, and those tagged 2 moved as one body. The undoped stacks' and crystalline oxides' values were calculated beforehand in the DFT code, with the same PAW files. A threshold shift is the vacuum step of a blank, which is the same stack with a layer of HfO₂, less this stack's.", "check_against_measurements": "This method missed its check: for six elements, differences between mean shifts were 0.32 V off, where 0.25 was allowed and predicting no change gives 0.44. That supports a large change's direction, and not its size. The other quantities are unchecked. No measured shift was compared for Ga. No measured shift was compared for Sn.", "limits": "There is no silicon channel, gate metal or fixed charge, and the layer was put at the interface by hand. The potentials have no explicit long-range electrostatics. PET-MAD's energies favour large dipoles more than r²SCAN's do, so it probably exaggerates differences between layers. The slab's free faces can set its gap. The melt's height is fixed by an assumed volume for each oxide, which the added thickness mostly repeats.", "note": "This is one small glass. Its step scatters from glass to glass by 0.6 to 1.2 V, depending on the layer, so only the mean of many is a prediction. A state's shares are as the DFT code divides it among the atoms, and another division would give other shares.", "zero_of_the_shifts": "The blank only adds HfO₂ to HfO₂, which should shift nothing, yet its vacuum step lies 0.26 ± 0.05 V from that of the stack with no layer, for an unknown cause. So the zero of these shifts is unsure by about that much, and those from the blank were mostly more negative than the measured ones.", "threshold_shift_of_all_cells_V": {"mean": 0.114, "standard_error": 0.069, "cells": 120, "mean_from_the_stack_with_no_layer": 0.375}, "r2SCAN": {"vacuum_step_hafnia_less_silica_eV": -0.917, "slab_gap_eV": 2.279, "highest_filled_state_shares": {"O": 0.94, "Si": 0.0, "Hf": 0.05, "Ga": 0.0, "Sn": 0.0}, "lowest_empty_state_shares": {"O": 0.58, "Si": 0.04, "Hf": 0.01, "Ga": 0.03, "Sn": 0.35}, "threshold_shift_V": -0.471, "largest_force_left_eV_per_angstrom": 0.101, "dopants": {"Ga": {"effective_coordination_number": 4.17, "oxygen_bond_angstrom": 1.887, "share_of_its_oxygens_on_Si": 0.29, "share_of_its_oxygens_on_Hf": 0.29}, "Sn": {"effective_coordination_number": 4.77, "oxygen_bond_angstrom": 2.021, "share_of_its_oxygens_on_Si": 0.46, "share_of_its_oxygens_on_Hf": 0.42}}, "Si_O_Si_bridges": 41, "oxygens_on_one_Si": 14, "O_O_bonds": 0}, "structure_from_the_learned_potentials": {"cell_angstrom": [10.5, 10.5, 29.0], "elements": "O O O Si O O Si Si O O O O O O Si O O Si Si O O O Si O O Si Si Si Si O O O Si Si O O O O O O O O O Si O Si O O O O O O Si Si Si O Si O Si O Si O O Si O Si Si O O O O O O O Hf O O O Hf O O O Hf O O O O Hf Hf Hf O Hf Hf Hf O Hf Hf O Hf O Hf Hf O O O Hf Hf O O O O O Hf O O O Hf O O O Hf Hf O Hf O Hf Hf O O O O O O O O O Hf O O O O O O O Ga O O Ga O O Sn O Sn O O Sn Sn O O O O Sn O Sn O O O", "tags": "00101011101100111000011000001111010101111000110011001100011111110000110021212221121112122211212111211121221221111212221222212111111222112222121211111111111111111111111", "positions_angstrom": [[1.993, 1.491, 8.779], [4.124, 2.274, 7.382], [3.058, 8.091, 11.907], [9.264, 4.665, 5.858], [8.942, 8.765, 9.857], [5.684, 2.677, 5.351], [4.442, 10.259, 9.385], [4.384, 2.023, 11.334], [7.808, 0.493, 10.381], [8.797, 4.752, 7.413], [6.967, 6.87, 13.798], [0.924, 5.683, 9.465], [2.145, 7.383, 7.842], [10.11, 0.345, 8.535], [5.093, 4.408, 9.966], [9.217, 8.559, 12.507], [3.697, 3.845, 9.32], [0.971, 0.713, 7.772], [4.201, 2.12, 5.777], [4.209, 0.537, 5.414], [8.827, 8.846, 5.868], [6.82, 9.807, 12.776], [8.696, 10.206, 9.162], [0.707, 1.694, 6.489], [6.186, 9.282, 5.847], [2.077, 8.446, 6.61], [9.853, 7.606, 6.178], [4.667, 9.713, 6.235], [8.626, 2.606, 13.605], [3.054, 9.603, 9.811], [4.596, 6.341, 17.952], [6.488, 4.416, 9.078], [0.854, 7.152, 8.807], [9.578, 2.984, 10.947], [7.365, 2.613, 7.482], [5.211, 3.419, 11.268], [4.688, 10.034, 7.824], [1.293, 9.932, 11.876], [1.665, 5.94, 12.063], [0.993, 8.134, 10.084], [4.109, 6.336, 13.35], [10.065, 7.369, 7.804], [2.804, 2.816, 5.204], [7.881, 3.848, 8.399], [8.426, 3.123, 12.107], [6.552, 10.491, 11.322], [1.689, 9.894, 7.214], [1.978, 3.761, 7.48], [0.197, 4.062, 11.369], [5.61, 9.611, 10.329], [3.549, 8.567, 5.934], [7.71, 10.076, 7.871], [0.557, 7.034, 15.338], [0.486, 5.592, 11.027], [2.926, 2.761, 8.349], [8.186, 3.61, 5.185], [1.425, 3.113, 6.095], [4.416, 1.332, 9.838], [8.762, 7.802, 11.163], [1.727, 7.334, 14.219], [2.62, 6.899, 12.941], [10.404, 1.618, 11.057], [7.264, 1.923, 14.176], [2.094, 8.973, 10.924], [9.304, 6.249, 5.441], [7.235, 2.443, 5.859], [7.643, 9.903, 6.26], [7.726, 0.898, 5.569], [8.874, 3.293, 9.544], [2.921, 2.043, 11.97], [0.268, 4.088, 5.525], [0.856, 7.983, 5.626], [8.398, 4.864, 23.762], [6.109, 1.434, 16.313], [1.854, 3.112, 23.386], [0.331, 8.459, 16.14], [8.396, 1.365, 23.758], [0.383, 10.113, 22.001], [9.769, 8.362, 22.288], [3.687, 0.387, 17.712], [1.02, 5.816, 16.273], [0.381, 3.114, 21.999], [3.043, 9.996, 19.531], [9.454, 1.486, 20.089], [6.715, 4.55, 16.197], [3.106, 10.12, 21.803], [4.239, 8.446, 20.171], [1.855, 10.113, 23.389], [1.855, 6.611, 23.382], [7.106, 6.612, 23.39], [6.572, 9.965, 18.001], [2.677, 1.339, 16.077], [4.521, 8.364, 22.285], [10.485, 1.287, 18.355], [3.149, 8.365, 23.755], [8.337, 3.247, 19.713], [0.902, 4.37, 17.614], [7.403, 7.188, 16.803], [7.102, 3.112, 23.387], [1.502, 2.53, 18.916], [3.445, 6.659, 19.506], [8.471, 6.634, 19.674], [0.706, 1.364, 23.815], [1.054, 0.322, 16.86], [3.149, 4.862, 23.753], [9.769, 1.363, 22.287], [3.162, 3.248, 19.697], [5.958, 8.366, 23.815], [5.631, 3.112, 21.997], [9.686, 8.389, 20.178], [9.502, 4.821, 20.252], [9.616, 6.628, 14.648], [10.201, 10.499, 15.4], [3.108, 6.614, 21.799], [9.304, 9.97, 18.152], [5.634, 6.614, 22.0], [4.516, 1.362, 22.287], [0.708, 4.865, 23.812], [9.9, 6.687, 18.257], [8.357, 10.113, 21.804], [7.104, 10.113, 23.387], [9.767, 4.863, 22.288], [8.399, 8.363, 23.76], [5.588, 1.25, 18.339], [0.708, 8.36, 23.813], [0.247, 8.492, 18.353], [7.918, 9.899, 19.684], [4.092, 1.332, 20.067], [5.516, 1.081, 12.094], [9.651, 3.346, 18.052], [9.257, 1.425, 16.449], [8.356, 6.613, 21.804], [0.383, 6.612, 21.993], [5.957, 4.863, 23.812], [1.85, 3.086, 16.399], [7.156, 8.104, 19.755], [4.52, 4.862, 22.283], [5.955, 1.362, 23.813], [3.102, 3.108, 21.8], [3.148, 1.364, 23.763], [2.121, 5.047, 19.039], [8.353, 3.116, 21.803], [4.463, 3.154, 18.11], [5.635, 10.114, 21.994], [7.878, 8.593, 13.714], [8.402, 9.469, 15.235], [9.58, 6.404, 11.088], [6.947, 8.943, 16.531], [7.16, 7.437, 11.181], [1.475, 0.624, 14.448], [5.761, 0.564, 14.438], [8.742, 3.824, 14.754], [1.174, 1.23, 12.54], [5.775, 9.231, 15.141], [2.188, 8.085, 18.731], [5.665, 6.686, 12.19], [5.713, 4.755, 18.035], [7.022, 2.876, 18.127], [1.13, 10.327, 19.375], [9.808, 1.488, 13.728], [6.858, 1.16, 19.9], [7.69, 2.675, 16.226], [4.012, 1.371, 14.623], [7.908, 5.939, 15.352], [7.165, 5.057, 19.336], [4.395, 4.856, 20.196], [4.901, 5.892, 10.572]]}, "structure_after_r2SCAN": {"cell_angstrom": [10.5, 10.5, 29.0], "elements": "O O O Si O O Si Si O O O O O O Si O O Si Si O O O Si O O Si Si Si Si O O O Si Si O O O O O O O O O Si O Si O O O O O O Si Si Si O Si O Si O Si O O Si O Si Si O O O O O O O Hf O O O Hf O O O Hf O O O O Hf Hf Hf O Hf Hf Hf O Hf Hf O Hf O Hf Hf O O O Hf Hf O O O O O Hf O O O Hf O O O Hf Hf O Hf O Hf Hf O O O O O O O O O Hf O O O O O O O Ga O O Ga O O Sn O Sn O O Sn Sn O O O O Sn O Sn O O O", "tags": "00101011101100111000011000001111010101111000110011001100011111110000110021212221121112122211212111211121221221111212221222212111111222112222121211111111111111111111111", "positions_angstrom": [[1.993, 1.491, 8.779], [4.124, 2.274, 7.382], [3.15, 8.044, 11.854], [9.264, 4.665, 5.858], [8.981, 8.755, 9.863], [5.684, 2.677, 5.351], [4.48, 10.271, 9.388], [4.484, 2.034, 11.33], [7.883, 0.492, 10.371], [8.797, 4.752, 7.413], [7.182, 6.615, 13.73], [0.913, 5.675, 9.441], [2.145, 7.383, 7.842], [10.11, 0.345, 8.535], [5.1, 4.42, 9.924], [9.214, 8.527, 12.545], [3.7, 3.852, 9.308], [0.971, 0.713, 7.772], [4.201, 2.12, 5.777], [4.209, 0.537, 5.414], [8.827, 8.846, 5.868], [6.893, 9.801, 12.751], [8.717, 10.186, 9.153], [0.707, 1.694, 6.489], [6.186, 9.282, 5.847], [2.077, 8.446, 6.61], [9.853, 7.606, 6.178], [4.667, 9.713, 6.235], [8.834, 2.458, 13.542], [3.091, 9.621, 9.818], [5.026, 6.152, 17.894], [6.5, 4.431, 9.052], [0.854, 7.152, 8.807], [9.668, 2.934, 10.888], [7.365, 2.613, 7.482], [5.255, 3.462, 11.24], [4.688, 10.034, 7.824], [1.363, 9.874, 11.906], [1.765, 5.892, 11.994], [1.034, 8.126, 10.083], [4.237, 6.238, 13.269], [10.065, 7.369, 7.804], [2.804, 2.816, 5.204], [7.881, 3.848, 8.399], [8.528, 2.978, 12.066], [6.616, 10.51, 11.299], [1.689, 9.894, 7.214], [1.978, 3.761, 7.48], [0.219, 4.057, 11.364], [5.669, 9.639, 10.307], [3.549, 8.567, 5.934], [7.71, 10.076, 7.871], [0.832, 6.829, 15.293], [0.528, 5.577, 11.016], [2.926, 2.761, 8.349], [8.186, 3.61, 5.185], [1.425, 3.113, 6.095], [4.441, 1.349, 9.829], [8.811, 7.798, 11.179], [1.941, 7.255, 14.166], [2.764, 6.822, 12.856], [10.574, 1.616, 10.971], [7.508, 1.782, 14.172], [2.159, 8.936, 10.919], [9.304, 6.249, 5.441], [7.235, 2.443, 5.859], [7.643, 9.903, 6.26], [7.726, 0.898, 5.569], [8.898, 3.279, 9.522], [3.04, 2.054, 12.014], [0.268, 4.088, 5.525], [0.856, 7.983, 5.626], [8.851, 4.662, 23.706], [6.496, 1.196, 16.306], [2.306, 2.909, 23.33], [0.612, 8.238, 16.123], [8.848, 1.163, 23.701], [0.835, 9.91, 21.944], [10.221, 8.159, 22.231], [4.047, 0.203, 17.674], [1.387, 5.603, 16.169], [0.833, 2.911, 21.942], [3.448, 9.795, 19.492], [9.874, 1.282, 20.021], [7.061, 4.332, 16.186], [3.558, 9.917, 21.746], [4.674, 8.25, 20.111], [2.307, 9.91, 23.332], [2.307, 6.409, 23.326], [7.558, 6.41, 23.334], [6.943, 9.75, 17.99], [2.97, 1.158, 16.055], [4.973, 8.162, 22.228], [10.903, 1.12, 18.298], [3.601, 8.162, 23.698], [8.742, 3.042, 19.673], [1.223, 4.27, 17.627], [7.832, 6.961, 16.733], [7.554, 2.909, 23.33], [1.856, 2.375, 18.939], [3.879, 6.477, 19.449], [8.937, 6.418, 19.625], [1.158, 1.161, 23.758], [1.417, 0.06, 16.813], [3.601, 4.659, 23.696], [10.221, 1.16, 22.23], [3.554, 3.061, 19.644], [6.41, 8.164, 23.758], [6.083, 2.909, 21.94], [10.134, 8.183, 20.112], [9.948, 4.595, 20.192], [9.927, 6.386, 14.587], [10.533, 10.287, 15.362], [3.56, 6.412, 21.742], [9.702, 9.78, 18.095], [6.086, 6.412, 21.944], [4.968, 1.159, 22.23], [1.16, 4.663, 23.756], [10.422, 6.427, 18.238], [8.809, 9.91, 21.747], [7.556, 9.91, 23.33], [10.219, 4.66, 22.231], [8.851, 8.16, 23.704], [5.971, 1.04, 18.336], [1.16, 8.157, 23.757], [0.678, 8.312, 18.297], [8.35, 9.7, 19.645], [4.512, 1.137, 20.014], [5.664, 1.144, 12.034], [9.997, 3.162, 17.974], [9.637, 1.248, 16.391], [8.808, 6.41, 21.748], [0.836, 6.41, 21.936], [6.409, 4.66, 23.755], [2.13, 2.883, 16.443], [7.621, 7.889, 19.673], [4.972, 4.66, 22.226], [6.407, 1.16, 23.757], [3.554, 2.906, 21.743], [3.6, 1.162, 23.706], [2.554, 4.868, 18.992], [8.805, 2.914, 21.746], [4.844, 2.949, 18.05], [6.087, 9.911, 21.938], [7.871, 8.51, 13.775], [8.73, 9.318, 15.22], [9.639, 6.407, 11.116], [7.389, 8.722, 16.564], [7.207, 7.425, 11.147], [1.716, 0.585, 14.41], [6.078, 0.371, 14.473], [9.033, 3.656, 14.688], [1.303, 1.197, 12.501], [6.255, 8.962, 15.064], [2.615, 7.898, 18.675], [5.825, 6.516, 12.162], [6.099, 4.545, 18.037], [7.389, 2.664, 18.114], [1.542, 10.135, 19.308], [10.014, 1.34, 13.631], [7.275, 0.956, 19.875], [8.061, 2.478, 16.217], [4.317, 1.087, 14.612], [8.213, 5.71, 15.249], [7.609, 4.863, 19.272], [4.85, 4.653, 20.118], [4.947, 5.909, 10.517]]}, "run_times": ["melt and quench of 2 cells with the learned potential PET-MAD, 64 runs (167 atoms): 2,105 to 6,058 s each on 4 vCPUs (AMD EPYC, Intel Xeon).", "r²SCAN relaxation, 128 runs (167 atoms): 113 to 1,350 s each on 16 vCPUs (AMD EPYC, Intel Xeon).", "HSE06 single point, 4 runs (167 atoms): 551 to 1,048 s each on 16 vCPUs (Intel Xeon)."]}